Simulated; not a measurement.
{"formula": "LiAgSnCl6", "space_group": "P-31c", "property": "band gap", "method": {"name": "HSE06, without phonons or spin–orbit coupling, but for the values that name the coupling", "program": "dft", "known_error": "In our tests on 80 compounds of Cu or Ag, HSE06 missed the measured gap by 0.35 eV on average, and was usually too narrow."}, "notes": ["The change that spin–orbit coupling makes to the gap is from HSE06 made self-consistent with it.", "Coordinates of k are in the reciprocal axes of the conventional cell."], "values": {"band_gap_eV": 2.96, "gap_type": "direct", "valence_top_at": "Γ", "conduction_bottom_at": "Γ", "least_direct_gap_eV": 2.96, "band_gap_with_spin_orbit_eV": 2.94, "least_direct_gap_with_spin_orbit_eV": 2.94}, "structure": {"cell": {"a": 6.399, "c": 11.936}, "sites": [["Li", "2c", "1/3", "2/3", 0.25], ["Ag", "2b", 0, 0, 0], ["Sn", "2d", "2/3", "1/3", 0.25], ["Cl", "12i", 0.0112, 0.359, 0.6321]], "relaxed_in": "r²SCAN", "starting_structure": "a calculated one from the Alexandria database"}, "ground_state": {"method": "r²SCAN", "program": "dft", "energy_above_hull_meV_per_atom": 8, "band_gap_eV": 2.01, "band_gap_with_spin_orbit_eV": 1.99, "magnetic_order": "none"}, "notes_on_the_results": {"notes": ["The valence bands are as high at a point near k = (0.25, 0.25, 0.5), to within 0.01 eV."]}, "run_times": {"this_property": ["HSE06 single point with band energies, 2 runs (18 atoms): 17 s (12 k-points, bands at 2 k-points) and 38 s (32 k-points, bands at 1 k-point) on 16 vCPUs.", "HSE06+SOC single point with band energies (18 atoms, 12 k-points, bands at 2 k-points): 2.3 min on 32 vCPUs (Intel Xeon).", "Together these used 88 vCPU-minutes."]}}